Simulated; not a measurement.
{"reaction": "Ge(OEt)2 → Ge(OEt) + OEt", "what": "Loss of OEt from diethoxogermanium as a radical, in the gas", "ligands": {"OEt": "ethoxo"}, "about": "Each species is calculated as one uncharged molecule in vacuum, in its lowest form found, whatever its form in a real solid, liquid or vapour. Molecules are chosen to fill series, and some have never been made.", "series": ["Loss of OEt from M(OEt)2 as a radical, in the gas", "Loss of X from GeX2 as a radical, in the gas"], "method": {"program": "The DFT code, in Gaussian basis sets, with all electrons and scalar relativity (X2C).", "structures": "Shapes, conformers and spins were searched with the learned potential OrbMol-v2. The lowest few of each spin were then relaxed in PBE0-D3(BJ), which also gave the harmonic vibrations. That used x2c-TZVPPall on C and H, and the energies' basis on other atoms.", "energies": "Single points on those structures, each with a search for lower electronic states, in x2c-TZVPPall (quadruple zeta from K on) with added diffuse functions, and with no counterpoise correction. Open shells are unrestricted, and so is a singlet where that lowers it. Each species has the spin that is lowest in ωB97M-V, which is the main method. ωB97M(2) is a double hybrid.", "CCSD(T)": "On restricted Hartree–Fock orbitals, in x2c-TZVPPall, plus MP2's change on going to x2c-QZVPPall with added diffuse functions. Hf to Hg instead have cc-pwCVTZ-PP and cc-pwCVQZ-PP, with core potentials. The valence is correlated, with any shells just under it, and the rest is frozen. It isn't extrapolated to a complete basis.", "thermal_terms": "An ideal gas at 1 bar, of rigid rotors with PBE0-D3(BJ)'s unscaled harmonic vibrations. The entropy of modes under about 100 cm⁻¹ is damped by Grimme's formula. Only one conformer counts, so entropies and free energies of floppy molecules are rough. All the methods share these terms, and the spin–orbit shift.", "charges_and_bond_orders": "Intrinsic charges and spin populations come from the DFT code's own form of intrinsic atomic orbitals, and bond orders are Wiberg–Mayer indices in similar orbitals.", "spin_orbit_coupling": "Only degenerate radicals' first-order lowering is counted, from their PBE0 orbitals, or for a free atom from the DFT code's built-in PBE atom."}, "check_against_measurements": "This reaction counts as unchecked, as the check had too few cases like it. On 36 measured main-group bond enthalpies (nearly all to H, halogens or alkyls, and none of them to Ga or In), ωB97M-V is off by a mean of 10 kJ/mol (3.1%), and passes the marks that were set beforehand.", "check_of_the_search": "Of 139 random reactions that were searched again, with 2.5 times the effort and other random starts, 0 of 263 species and 2 of 32 saddles came out over 4 kJ/mol lower. The largest fall in a barrier was 41 kJ/mol (13%). The reaction enthalpies moved by a mean of 0.1 kJ/mol (0.04%). That leaves out 1 whose repeat hadn't ended.", "products_less_reactants": {"enthalpy_at_298_K_kJ_per_mol": {"ωB97M-V": 381.2, "PBE0-D3(BJ)": 366.7, "r²SCAN-D4": 368.2, "ωB97M(2)": 393.0, "CCSD(T)": 391.9}, "agreement": "The 5 values agree on its sign. They span 26 kJ/mol, or 7% of ωB97M-V's.", "its_parts_kJ_per_mol": {"ωB97M-V electronic energy": 396.0, "spin–orbit shift": 0.0, "PBE0-D3(BJ) zero-point energy": -17.1, "heating to 298 K": 2.3}, "PBE0-D3(BJ)_entropy_at_298_K_J_per_mol_K": 192, "ωB97M-V_Gibbs_energy_at_1_bar_kJ_per_mol": {"298 K": 324, "500 K": 283, "700 K": 243}, "D3(BJ)_dispersion's_part_of_PBE0's_value_kJ_per_mol": 9.6}, "the_broken_bond_in_PBE0-D3(BJ)": {"ligand": "OEt", "distances_Å": {"Ge–O": 1.794}, "bond_order": 0.9, "relaxed_force_constant_N_per_m": 332, "ligand's_intrinsic_charge_e": -0.42, "ligand's_Bader_charge_e": -0.64, "electronic_energy_to_part_the_unrelaxed_fragments_kJ_per_mol": 390, "their_relaxation_afterwards_kJ_per_mol": {"the rest": -1, "the ligand": -8}}, "ceilings_on_the_rate": {"method": "A rough ceiling, as no path was searched: the equilibrium constant, times the rate at which the two products would rejoin if every collision of hard spheres 5 Å across did so, and at most kT/h. A barrier to rejoining, a change of spin or the need to line up makes the real rate lower, perhaps by powers of ten. It's the forward rate alone, in the high-pressure limit, so a small molecule at a reactor's pressure can be far slower, and a surface far faster. The rates aren't checked against measurements, and an error of 10 kJ/mol changes one 8-fold at 300 °C. The methods share their entropies, whose error can be tenfold too, and isn't in the spread.", "200 °C": {"log10_of_the_rate_per_s": {"ωB97M-V": -22.1, "PBE0-D3(BJ)": -20.5, "r²SCAN-D4": -20.6, "ωB97M(2)": -23.4, "CCSD(T)": -23.2}, "spread_across_methods_in_powers_of_ten": 2.9, "in_ωB97M-V": {"set_by": "the products' parting", "ΔH_kJ_per_mol": 380, "log10_of_the_prefactor_of_exp(−ΔH/RT)_per_s": 19.9}}, "300 °C": {"log10_of_the_rate_per_s": {"ωB97M-V": -14.7, "PBE0-D3(BJ)": -13.4, "r²SCAN-D4": -13.5, "ωB97M(2)": -15.8, "CCSD(T)": -15.7}, "spread_across_methods_in_powers_of_ten": 2.4, "in_ωB97M-V": {"set_by": "the products' parting", "ΔH_kJ_per_mol": 379, "log10_of_the_prefactor_of_exp(−ΔH/RT)_per_s": 19.9}}, "400 °C": {"log10_of_the_rate_per_s": {"ωB97M-V": -9.5, "PBE0-D3(BJ)": -8.4, "r²SCAN-D4": -8.5, "ωB97M(2)": -10.4, "CCSD(T)": -10.4}, "spread_across_methods_in_powers_of_ten": 2.0, "in_ωB97M-V": {"set_by": "the products' parting", "ΔH_kJ_per_mol": 378, "log10_of_the_prefactor_of_exp(−ΔH/RT)_per_s": 19.8}}}, "species": [{"species": "Ge(OEt)2", "name": "diethoxogermanium", "formula": "C4H10GeO2", "spin": "singlet", "spins_tried": ["singlet", "triplet"], "starts_relaxed": {"by the learned potential": 38, "by DFT, until clearly higher": 6}, "in_PBE0-D3(BJ)": {"bonds_to_the_centre": [{"ligand": "OEt", "count": 1, "distances_Å": {"Ge–O": 1.794}, "bond_order": 0.9, "relaxed_force_constant_N_per_m": 332, "ligand's_intrinsic_charge_e": -0.42}, {"ligand": "OEt", "count": 1, "distances_Å": {"Ge–O": 1.769}, "bond_order": 0.97, "relaxed_force_constant_N_per_m": 366, "ligand's_intrinsic_charge_e": -0.39}], "angles_degrees": {"O–Ge–O": [98]}, "centre's_charge_e": {"intrinsic": 0.81, "Bader": 1.27}, "dipole_moment_D": 1.47, "highest_filled_level_eV": -7.41, "orbital_gap_eV": 5.9, "zero_point_energy_kJ_per_mol": 369.3, "entropy_at_298_K_J_per_mol_K": 414, "strongest_harmonic_infrared_bands_[cm⁻¹,km/mol]": [[603, 123], [1095, 153], [1126, 147], [1136, 91], [3044, 125]], "atoms_Å": "Ge 0.000 0.000 0.000; C -2.214 -3.106 0.056; C -1.806 -1.929 0.912; O -0.453 -1.594 0.686; H -1.565 -3.961 0.254; H -3.245 -3.397 0.267; H -2.137 -2.858 -1.004; H -2.466 -1.072 0.708; H -1.925 -2.174 1.972; C 2.576 -2.399 -0.752; C 2.458 -1.403 0.379; O 1.752 -0.243 -0.028; H 1.589 -2.765 -1.042; H 3.179 -3.256 -0.442; H 3.049 -1.940 -1.621; H 1.964 -1.868 1.237; H 3.450 -1.071 0.698"}}, {"species": "Ge(OEt)", "name": "ethoxogermanium", "formula": "C2H5GeO", "spin": "doublet", "⟨S²⟩_in_ωB97M-V": 0.753, "spins_tried": ["doublet", "quartet"], "starts_relaxed": {"by the learned potential": 50, "by DFT, until clearly higher": 3}, "in_PBE0-D3(BJ)": {"bonds_to_the_centre": [{"ligand": "OEt", "count": 1, "distances_Å": {"Ge–O": 1.77}, "bond_order": 1.06, "relaxed_force_constant_N_per_m": 373, "ligand's_intrinsic_charge_e": -0.37}], "centre's_charge_e": {"intrinsic": 0.37, "Bader": 0.62}, "centre's_intrinsic_spin_population": 0.97, "dipole_moment_D": 1.1, "highest_filled_level_eV": -4.65, "orbital_gap_eV": 2.38, "zero_point_energy_kJ_per_mol": 183.1, "entropy_at_298_K_J_per_mol_K": 327, "strongest_harmonic_infrared_bands_[cm⁻¹,km/mol]": [[630, 74], [928, 45], [1092, 122], [1120, 90], [3006, 46]], "atoms_Å": "Ge 0.000 0.000 0.000; C 3.065 1.375 1.788; C 1.925 1.870 0.931; O 0.757 1.100 1.162; H 3.332 0.350 1.520; H 2.786 1.392 2.843; H 3.946 2.006 1.652; H 2.200 1.836 -0.131; H 1.686 2.909 1.179"}}, {"species": "OEt", "name": "ethoxyl radical", "formula": "C2H5O", "smiles": "CC[O]", "spin": "doublet", "⟨S²⟩_in_ωB97M-V": 0.754}], "run_times": ["search over shapes, conformers and spins, with the learned potential OrbMol-v2, 3 runs (8 to 17 atoms): 22 to 93 s each on 4 vCPUs (AMD EPYC).", "PBE0-D3(BJ) relaxations and vibrations, in the DFT code (17 atoms): 242 s on 8 vCPUs (AMD EPYC).", "single points in four functionals, with PBE0's charges and bond orders, in the DFT code (17 atoms): 94 s on 8 vCPUs (AMD EPYC).", "PBE0-D3(BJ) relaxations and vibrations, in the DFT code, 2 runs (8 to 9 atoms): 45 to 241 s each on 4 vCPUs (AMD EPYC).", "single points in four functionals, with PBE0's charges and bond orders, in the DFT code, 2 runs (8 to 9 atoms): 31 to 165 s each on 4 vCPUs (AMD EPYC).", "CCSD(T) in a triple-zeta basis, and MP2 in a quadruple-zeta one, in the DFT code (17 atoms): 247 s on 16 vCPUs (AMD EPYC).", "CCSD(T) in a triple-zeta basis, and MP2 in a quadruple-zeta one, in the DFT code, 2 runs (8 to 9 atoms): 27 to 206 s each on 8 vCPUs (AMD EPYC).", "PBE0-D3(BJ) single points of the two unrelaxed fragments, in the DFT code (9 atoms): 16 s on 4 vCPUs (AMD EPYC)."]}